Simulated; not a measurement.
{"formula": "MnAu5Zn6", "space_group": "Immm", "property": "Bader charges", "method": {"name": "r²SCAN, with Bader's analysis of the density", "program": "our DFT code", "known_error": "In our tests on over 100 crystals, our DFT code's and VASP's mean charges of an element differed by 0.01 e in the median, and by about 0.3 e at most, in perchlorates, where our DFT code's match a calculation with all the electrons."}, "notes": ["Sites are numbered by element in the order of the structure's list, and are given only where an element's atoms differ by 0.05 e or more.", "A Bader charge is not an oxidation state: in a salt it's usually smaller, and in an alloy it also counts how the atoms share the space.", "Our own script averages the atoms' charges, and gives any maximum of the density on a bond between two like atoms of a non-metal or metalloid to those atoms.", "Electrons between the atoms, as in an electride, count as an atom's unless the density has a maximum there.", "The values leave out spin–orbit coupling.", "The remaining notes are on the crystal's structure and ground state.", "r²SCAN can give a metal moments that are too large, or that the real one lacks, and can choose the wrong order."], "values": {"mean_charges_e": {"Mn": 0.76, "Au": -0.72, "Zn": 0.47}, "charges_of_unlike_sites_e": {"Au1": -0.71, "Au2": -0.61, "Au3": -0.83, "Zn1": 0.43, "Zn2": 0.49}, "mean_basin_volumes_Å3": {"Mn": 12.4, "Au": 20.2, "Zn": 12.1}}, "structure": {"cell": {"a": 4.129, "b": 7.279, "c": 12.378}, "sites": [["Mn", "2a", 0, 0, 0], ["Au", "2d", 0.5, 0, 0.5], ["Au", "4i", 0, 0, 0.3221], ["Au", "4j", 0.5, 0, 0.1519], ["Zn", "4h", 0, 0.2365, 0.5], ["Zn", "8l", 0, 0.2581, 0.1666]], "relaxed_in": "r²SCAN", "starting_structure": "a calculated one from the Alexandria database"}, "ground_state": {"method": "r²SCAN", "program": "our DFT code", "energy_above_hull_meV_per_atom": 27, "magnetic_order": "ferromagnetic"}, "run_times": {"this_property": ["Our DFT code, r²SCAN single point with Bader charges (12 atoms, 480 k-points, spin-polarised): 41 s on 16 vCPUs (AMD EPYC)."]}}